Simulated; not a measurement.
{"material": "amorphous SiO₂/largely crystalline HfO₂ with an oxide layer of 50% Ga and 50% Yb", "family": "dipole layers between amorphous silica and largely crystalline hafnia", "design": {"dopant": "Ga", "codopant": "Yb", "share": 50}, "added_cations_1e14_per_cm2": {"Ga": 3.63, "Yb": 3.63}, "method": "Learned potentials made this structure. NEP89 quenched the two films, and PET-MAD relaxed them, and then, with every mass set to 25 u, melted the middle of the stack at 5000 K, held it at 3200 K for 4.5 ps, cooled it to 1400 K in 9 ps and then to 100 K, and relaxed it. r²SCAN in VASP at 420 eV (PAW, Γ point, dipole correction) then relaxed it for up to 12 steps, towards 0.12 eV/Å. Atoms tagged 0 stayed where the potentials put them, and those tagged 2 moved as one body. A threshold shift is the vacuum step of a blank, which is the same stack with a layer of HfO₂, less this stack's. The learned potential is poor for open 4f shells, so it melted Lu in place of Yb, and only the DFT relaxation tells the two apart. There Yb is trivalent, with its 4f electrons held in the core, so their levels are left out of the gap. Our DFT code has no PAW file of Eu, Gd or Yb with 4f in the core, so VASP calculated these cells. The undoped ones are our DFT code's.", "check_against_measurements": "This method missed its check: for six elements, differences between mean shifts were 0.32 V off, where 0.25 was allowed and predicting no change gives 0.44. That supports a large change's direction, and not its size. The other quantities are unchecked. No measured shift was compared for Ga. No measured shift was compared for Yb.", "limits": "There is no silicon channel, gate metal or fixed charge, and the layer was put at the interface by hand. The potentials have no explicit long-range electrostatics. PET-MAD's energies favour large dipoles more than r²SCAN's do, so it probably exaggerates differences between layers. The slab's free faces can set its gap. The melt's height is fixed by an assumed volume for each oxide, which the added thickness mostly repeats.", "note": "This is one small glass. Its step scatters from glass to glass by 0.6 to 1.2 V, depending on the layer, so only the mean of many is a prediction. A state's shares are of its weight inside VASP's PAW spheres, and another division would give other shares.", "zero_of_the_shifts": "The blank only adds HfO₂ to HfO₂, which should shift nothing, yet its vacuum step lies 0.26 ± 0.05 V from that of the stack with no layer, for an unknown cause. So the zero of these shifts is unsure by about that much, and those from the blank were mostly more negative than the measured ones.", "threshold_shift_of_all_cells_V": {"mean": 0.029, "standard_error": 0.077, "cells": 128, "mean_from_the_stack_with_no_layer": 0.294}, "r2SCAN": {"vacuum_step_hafnia_less_silica_eV": -2.529, "slab_gap_eV": 3.401, "highest_filled_state_shares": {"O": 0.86, "Si": 0.0, "Hf": 0.02, "Ga": 0.0, "Yb": 0.12}, "lowest_empty_state_shares": {"O": 0.14, "Si": 0.0, "Hf": 0.86, "Ga": 0.0, "Yb": 0.0}, "threshold_shift_V": 0.605, "largest_force_left_eV_per_angstrom": 0.098, "dopants": {"Ga": {"effective_coordination_number": 4.76, "oxygen_bond_angstrom": 1.93, "share_of_its_oxygens_on_Si": 0.31, "share_of_its_oxygens_on_Hf": 0.62}, "Yb": {"effective_coordination_number": 4.78, "oxygen_bond_angstrom": 2.184, "share_of_its_oxygens_on_Si": 0.67, "share_of_its_oxygens_on_Hf": 0.5}}, "Si_O_Si_bridges": 40, "oxygens_on_one_Si": 16, "O_O_bonds": 0}, "structure_from_the_learned_potentials": {"cell_angstrom": [10.5, 10.5, 29.0], "elements": "O O O O O Si O Si O O O O Si O Si O Si O Si O O O O Si O Si Si Si O Si O O O Si O Si Si O Si Si O O Si O O Si O Si O O O O O O O Si Si O O O O Si O O O O O O Si O O Si O O O O Hf O Hf Hf Hf Hf O O O O O O O Hf O O O O O O Hf O Hf Hf O O O O O O Hf O O O O Hf O Hf O O O Hf O Hf O O O O Hf O O O O O Hf Hf Hf O O Hf Hf O O Hf O Hf Hf Hf Ga O Yb O Yb O O O O O O O O Ga Yb Yb Ga Ga O O", "tags": "11101000101010011001111111101001000111111101001000110011101000000100001011211122222121222121112122121111212211212121222222112212221211111211211211111111111111111111", "positions_angstrom": [[4.928, 1.653, 10.452], [2.374, 7.582, 9.833], [6.384, 6.064, 12.8], [7.817, 4.798, 8.072], [0.235, 4.124, 12.185], [1.522, 1.25, 6.321], [5.402, 3.393, 7.815], [4.64, 0.647, 6.452], [5.308, 0.457, 12.803], [2.52, 8.545, 5.501], [4.082, 4.408, 9.875], [1.077, 5.396, 6.802], [4.752, 0.25, 9.594], [9.558, 6.74, 8.033], [8.636, 4.002, 6.916], [9.43, 1.131, 9.506], [1.013, 9.037, 15.897], [3.071, 0.876, 6.207], [10.462, 2.067, 8.675], [3.954, 9.146, 14.297], [2.657, 8.1, 12.374], [7.517, 6.361, 10.152], [2.587, 0.812, 13.497], [10.116, 5.474, 11.549], [10.472, 1.53, 11.924], [2.088, 7.044, 11.31], [4.034, 0.247, 13.772], [1.106, 8.886, 6.219], [2.134, 5.435, 16.423], [4.436, 5.568, 5.82], [0.708, 10.421, 5.758], [0.667, 2.97, 9.797], [4.964, 9.688, 5.819], [10.241, 6.297, 6.614], [1.336, 2.779, 5.716], [6.088, 1.721, 15.39], [2.969, 7.85, 13.945], [7.731, 1.282, 11.674], [3.416, 4.174, 11.326], [9.201, 0.754, 11.094], [1.597, 7.983, 14.805], [9.704, 5.154, 10.022], [2.011, 4.146, 6.348], [9.034, 9.702, 11.339], [1.316, 8.785, 7.845], [4.153, 4.334, 8.3], [2.408, 2.928, 11.573], [5.995, 3.208, 6.291], [0.04, 7.7, 5.836], [4.352, 5.691, 7.441], [2.721, 5.593, 11.607], [7.327, 0.729, 15.085], [7.597, 3.036, 6.185], [9.241, 5.176, 5.947], [3.188, 10.111, 9.529], [0.818, 2.831, 11.377], [7.306, 5.512, 11.583], [9.753, 3.099, 7.657], [8.767, 5.795, 12.418], [5.626, 4.54, 5.426], [3.855, 8.33, 7.74], [4.02, 8.399, 6.11], [4.667, 7.1, 5.374], [5.421, 1.825, 5.687], [1.115, 1.322, 7.866], [5.754, 9.668, 10.22], [2.792, 3.655, 7.701], [5.012, 0.698, 8.037], [2.661, 8.774, 8.762], [3.067, 4.83, 5.306], [4.568, 3.868, 12.396], [8.626, 5.834, 9.002], [3.949, 0.324, 17.947], [5.97, 3.281, 19.394], [2.281, 2.05, 23.692], [0.344, 5.705, 18.148], [3.93, 9.448, 19.49], [9.24, 8.458, 19.097], [7.531, 8.448, 23.265], [2.28, 5.862, 22.17], [0.531, 8.449, 23.268], [0.531, 3.198, 23.268], [7.531, 6.975, 21.877], [4.279, 5.797, 18.048], [0.53, 9.7, 21.683], [5.808, 8.964, 16.331], [0.532, 1.726, 21.878], [5.782, 7.303, 23.692], [0.531, 4.449, 21.685], [5.743, 7.165, 17.361], [9.279, 9.742, 23.639], [3.741, 8.168, 17.488], [3.579, 2.708, 18.713], [8.287, 8.066, 16.26], [9.28, 2.05, 23.691], [2.212, 10.16, 16.085], [4.032, 8.448, 23.269], [7.53, 1.725, 21.877], [5.991, 2.358, 11.97], [5.78, 5.861, 22.17], [7.484, 6.112, 18.118], [8.972, 3.283, 19.089], [5.772, 5.678, 20.15], [6.009, 2.262, 16.901], [2.28, 7.301, 23.694], [9.233, 5.641, 20.122], [5.78, 0.612, 22.167], [9.281, 7.301, 23.693], [5.733, 0.442, 19.934], [2.272, 5.348, 19.839], [4.029, 4.448, 21.686], [0.592, 9.622, 19.529], [7.53, 9.699, 21.682], [2.35, 6.665, 17.965], [4.029, 9.698, 21.684], [7.419, 8.566, 13.767], [2.278, 9.743, 23.642], [2.28, 0.613, 22.168], [0.531, 6.976, 21.879], [9.281, 0.613, 22.166], [5.78, 2.052, 23.692], [5.78, 4.493, 23.644], [5.923, 8.481, 19.076], [0.883, 3.128, 18.296], [7.53, 3.197, 23.268], [4.031, 1.726, 21.879], [6.025, 2.875, 14.23], [4.03, 6.974, 21.881], [7.528, 4.448, 21.685], [2.278, 4.492, 23.645], [7.454, 4.651, 19.571], [9.281, 5.862, 22.169], [7.574, 9.711, 19.478], [4.634, 0.829, 15.241], [9.374, 0.389, 20.059], [0.574, 4.246, 16.496], [4.216, 4.444, 19.554], [9.28, 4.491, 23.641], [2.328, 0.236, 20.084], [9.43, 1.642, 17.937], [5.781, 9.743, 23.641], [0.282, 4.412, 19.667], [9.274, 6.991, 17.569], [4.031, 3.197, 23.269], [5.286, 1.733, 18.518], [6.251, 6.126, 15.66], [7.981, 6.648, 14.491], [7.894, 0.368, 17.925], [0.968, 1.177, 14.822], [0.686, 0.573, 18.083], [2.195, 8.248, 19.531], [0.728, 8.145, 17.264], [3.678, 6.482, 14.252], [1.962, 2.57, 16.066], [9.847, 2.481, 16.18], [9.583, 5.64, 15.908], [10.319, 9.956, 15.357], [2.254, 1.769, 17.762], [6.99, 9.624, 11.913], [5.101, 5.034, 14.191], [4.083, 9.744, 16.352], [7.363, 9.459, 15.385], [7.075, 3.956, 11.323], [0.513, 6.799, 11.612]]}, "structure_after_r2SCAN": {"cell_angstrom": [10.5, 10.5, 29.0], "elements": "O O O O O Si O Si O O O O Si O Si O Si O Si O O O O Si O Si Si Si O Si O O O Si O Si Si O Si Si O O Si O O Si O Si O O O O O O O Si Si O O O O Si O O O O O O Si O O Si O O O O Hf O Hf Hf Hf Hf O O O O O O O Hf O O O O O O Hf O Hf Hf O O O O O O Hf O O O O Hf O Hf O O O Hf O Hf O O O O Hf O O O O O Hf Hf Hf O O Hf Hf O O Hf O Hf Hf Hf Ga O Yb O Yb O O O O O O O O Ga Yb Yb Ga Ga O O", "tags": "11101000101010011001111111101001000111111101001000110011101000000100001011211122222121222121112122121111212211212121222222112212221211111211211211111111111111111111", "positions_angstrom": [[4.949, 1.664, 10.434], [2.39, 7.549, 9.795], [6.462, 6.057, 12.793], [7.817, 4.798, 8.072], [0.276, 4.142, 12.171], [1.522, 1.25, 6.321], [5.402, 3.393, 7.815], [4.64, 0.647, 6.452], [5.446, 0.479, 12.719], [2.52, 8.545, 5.501], [4.105, 4.418, 9.874], [1.077, 5.396, 6.802], [4.761, 0.253, 9.586], [9.558, 6.74, 8.033], [8.636, 4.002, 6.916], [9.456, 1.128, 9.516], [1.201, 9.118, 15.8], [3.071, 0.876, 6.207], [10.462, 2.067, 8.675], [4.107, 9.186, 14.194], [2.749, 8.126, 12.298], [7.545, 6.398, 10.151], [2.731, 0.851, 13.401], [10.168, 5.491, 11.52], [10.531, 1.549, 11.933], [2.138, 7.046, 11.281], [4.173, 0.282, 13.679], [1.106, 8.886, 6.219], [2.354, 5.492, 16.313], [4.436, 5.568, 5.82], [0.708, 10.421, 5.758], [0.686, 2.979, 9.788], [4.964, 9.688, 5.819], [10.241, 6.297, 6.614], [1.336, 2.779, 5.716], [6.266, 1.756, 15.251], [3.12, 7.891, 13.852], [7.789, 1.299, 11.632], [3.464, 4.186, 11.33], [9.266, 0.765, 11.102], [1.765, 8.028, 14.737], [9.719, 5.156, 10.013], [2.011, 4.146, 6.348], [9.12, 9.713, 11.358], [1.316, 8.785, 7.845], [4.153, 4.334, 8.3], [2.446, 2.95, 11.579], [5.995, 3.208, 6.291], [0.04, 7.7, 5.836], [4.352, 5.691, 7.441], [2.76, 5.598, 11.619], [7.508, 0.772, 14.952], [7.597, 3.036, 6.185], [9.241, 5.176, 5.947], [3.202, 10.097, 9.547], [0.863, 2.85, 11.36], [7.356, 5.522, 11.556], [9.753, 3.099, 7.657], [8.819, 5.8, 12.391], [5.626, 4.54, 5.426], [3.855, 8.33, 7.74], [4.02, 8.399, 6.11], [4.667, 7.1, 5.374], [5.421, 1.825, 5.687], [1.115, 1.322, 7.866], [5.79, 9.679, 10.191], [2.792, 3.655, 7.701], [5.012, 0.698, 8.037], [2.661, 8.774, 8.762], [3.067, 4.83, 5.306], [4.634, 3.876, 12.38], [8.626, 5.834, 9.002], [4.168, 0.4, 17.826], [6.198, 3.395, 19.221], [2.52, 2.143, 23.522], [0.568, 5.775, 18.006], [4.137, 9.521, 19.353], [9.453, 8.567, 18.964], [7.77, 8.541, 23.095], [2.518, 5.955, 22.0], [0.77, 8.542, 23.098], [0.77, 3.291, 23.097], [7.77, 7.068, 21.707], [4.49, 5.882, 17.916], [0.769, 9.793, 21.513], [6.011, 9.016, 16.228], [0.77, 1.82, 21.708], [6.021, 7.396, 23.521], [0.77, 4.542, 21.515], [5.955, 7.233, 17.256], [9.518, 9.835, 23.469], [3.951, 8.234, 17.381], [3.796, 2.812, 18.561], [8.499, 8.112, 16.156], [9.519, 2.143, 23.521], [2.405, 10.228, 15.981], [4.27, 8.541, 23.098], [7.769, 1.818, 21.707], [6.071, 2.382, 11.887], [6.019, 5.954, 21.999], [7.705, 6.222, 18.004], [9.194, 3.397, 18.94], [6.001, 5.768, 19.994], [6.193, 2.344, 16.743], [2.519, 7.394, 23.524], [9.466, 5.737, 19.967], [6.018, 0.705, 21.997], [9.519, 7.394, 23.523], [5.984, 0.559, 19.798], [2.502, 5.437, 19.688], [4.267, 4.541, 21.516], [0.81, 9.7, 19.373], [7.769, 9.792, 21.512], [2.567, 6.731, 17.832], [4.268, 9.791, 21.514], [7.55, 8.565, 13.69], [2.517, 9.836, 23.472], [2.519, 0.706, 21.998], [0.77, 7.069, 21.708], [9.52, 0.706, 21.996], [6.019, 2.145, 23.522], [6.019, 4.586, 23.474], [6.141, 8.596, 18.954], [1.094, 3.192, 18.168], [7.769, 3.29, 23.098], [4.27, 1.819, 21.708], [6.196, 2.9, 14.092], [4.269, 7.067, 21.711], [7.767, 4.542, 21.514], [2.516, 4.586, 23.474], [7.684, 4.75, 19.418], [9.52, 5.955, 21.999], [7.796, 9.811, 19.326], [4.804, 0.875, 15.132], [9.606, 0.502, 19.903], [0.78, 4.328, 16.367], [4.449, 4.535, 19.4], [9.519, 4.584, 23.471], [2.552, 0.328, 19.93], [9.658, 1.736, 17.831], [6.02, 9.836, 23.471], [0.505, 4.497, 19.512], [9.498, 7.07, 17.462], [4.27, 3.29, 23.099], [5.502, 1.826, 18.373], [6.411, 6.155, 15.595], [8.122, 6.669, 14.414], [8.122, 0.47, 17.785], [1.105, 1.248, 14.683], [0.898, 0.642, 17.945], [2.41, 8.345, 19.397], [0.929, 8.231, 17.174], [3.845, 6.536, 14.166], [2.15, 2.64, 15.915], [10.047, 2.567, 16.078], [9.783, 5.71, 15.818], [10.503, 10.024, 15.251], [2.478, 1.83, 17.608], [7.061, 9.618, 11.852], [5.205, 5.033, 14.174], [4.275, 9.794, 16.234], [7.572, 9.507, 15.28], [7.136, 3.975, 11.253], [0.562, 6.814, 11.61]]}, "run_times": ["melt and quench of 2 cells with the learned potential PET-MAD, 64 runs (164 atoms): 2,583 to 5,877 s each on 4 vCPUs (AMD EPYC, Intel Xeon).", "r²SCAN relaxation in VASP, 128 runs (164 atoms): 961 to 6,635 s each on 16 vCPUs (AMD EPYC, Intel Xeon).", "HSE06 single point in VASP, 4 runs (164 atoms): 1,147 to 1,885 s each on 16 vCPUs (AMD EPYC, Intel Xeon)."]}